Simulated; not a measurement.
{"material": "amorphous Ge₄₆S₅₄", "family": "infrared chalcogenide glasses", "design": {"base": "Ge", "second": "S", "second_percent": 54, "third": null, "third_percent": 0, "fourth": null, "fourth_percent": 0}, "nominal_atomic_percent": {"Ge": 46.0, "S": 54.0}, "method": "One cell of this glass, which learned potentials quenched from the melt and DFT then relaxed. One cell's values scatter about the glass's. The melts were cooled under a load, which was chosen to bring six trial glasses near their measured densities. So fast a quench leaves more disorder than a real glass has, and the composition may really crystallise or unmix. VASP then calculated the cells in r²SCAN+rVV10 at one k-point, without spin. A cell counts as relaxed if no force is over 0.15 eV/Å. A learned potential proposes how the ions follow a strain or a field, and directions in which it slides are pinned. That can leave one cell's modulus a fifth too high. The moduli are Voigt's averages, an upper bound. Neighbours are counted within 0.4 Å of the sum of their covalent radii but not across four-membered rings, and their means are over the atoms. The mean bond length averages each kind of bond's median. The formation energy is from the elements' crystals and molecules, whose runs had their own cutoff and k-meshes, with no correction. The electrons' responses are plain r²SCAN's. The spectrum is of independent electrons on a finer mesh, with the empty bands raised by HSE06's shift. Tauc's line is fitted where α is 100,000 to 400,000 per cm. The index is at 1550 nm, from that spectrum alone. The index leaves out the defects' absorption, below the Tauc gap or under 0.25 eV in r²SCAN. A nearly gapless cell's index can be a fifth from the others'.", "check_against_measurements": {"summary": "Against measurements on chalcogenide films and glasses, this method's mean error, and its root-mean-square error in a change, were: density 3% low and 4% (32 cases, and 1 with no value); Young's modulus 14% low and 20% (32 cases); index 7% high and 11% (18 cases); dielectric constant κ 4% high and 24% (8 cases, and 2 with no value); Tauc gap 22% low and 29% (27 cases). Over amorphous materials of all sorts, they were 1% high and 2% for 50 bond lengths, and 1% high and 13% for 53 coordination numbers. Between like materials the Tauc gap did no better than predicting no change. There were too few cases to judge dielectric constant κ. No formation energy or thermal conductivity was compared.", "properties": {"density": {"bar": "met", "least_change_taken_as_resolved": "10%"}, "Young's modulus": {"bar": "missed, with an error in a change of 20%, against a bar of 13% and 44% for predicting no change", "least_change_taken_as_resolved": "22%"}, "refractive index": {"bar": "missed, with an error in a change of 11%, against a bar of 3.5% and 22% for predicting no change", "least_change_taken_as_resolved": "13%"}, "mean bond length": {"bar": "missed, with an error in a change of 2.7% among films, against a bar of 2% and 22% for predicting no change", "least_change_taken_as_resolved": "4%"}, "mean coordination number": {"bar": "missed, with an error in a change of 13% (15% among films), against a bar of 10% and 69% for predicting no change", "least_change_taken_as_resolved": "17%"}}, "failed": {"Tauc gap, between like materials": "an error in a change of 29%, against a bar of 9% and 24% for predicting no change"}}, "atoms_in_the_cell": {"Ge": 46, "S": 54}, "density_g_per_cm3": 3.564, "youngs_modulus_gpa": 38.836, "mean_coordination": 2.92, "mean_bond_length_angstrom": 2.334, "formation_energy_ev_per_atom": -0.199, "static_dielectric_constant": 16.428, "refractive_index": 2.976, "tauc_gap_ev": 1.24, "bulk_modulus_gpa": 25.704, "shear_modulus_gpa": 15.557, "electronic_dielectric_constant": 8.668, "hse06_gap_between_levels_at_gamma_ev": 1.201, "failures": [], "structure_from_the_learned_potential": {"cubic_cell_side_angstrom": 13.32, "positions_angstrom": {"Ge": [[6.937, 1.618, 9.662], [5.472, 8.796, 12.187], [9.752, 11.55, 10.774], [6.666, 11.521, 0.75], [12.679, 4.036, 7.25], [12.841, 6.41, 6.21], [11.601, 9.84, 10.081], [10.598, 7.722, 11.113], [4.41, 4.405, 3.793], [3.088, 12.147, 8.709], [1.981, 9.435, 13.165], [6.812, 8.838, 8.726], [12.336, 5.521, 0.297], [2.815, 11.689, 3.022], [8.247, 4.59, 9.558], [5.123, 7.048, 9.333], [10.534, 1.012, 8.43], [7.674, 3.852, 3.09], [1.189, 2.1, 11.277], [8.816, 7.752, 7.469], [0.391, 12.615, 3.566], [4.373, 0.256, 5.954], [7.127, 5.86, 13.301], [4.553, 3.648, 10.053], [1.348, 9.459, 7.575], [11.751, 3.747, 11.019], [2.965, 12.943, 0.561], [8.97, 11.291, 13.164], [11.788, 12.771, 5.349], [4.983, 10.072, 4.391], [4.873, 10.422, 8.005], [5.737, 3.547, 5.71], [12.394, 2.358, 4.264], [7.835, 11.663, 9.118], [3.571, 3.622, 0.169], [9.218, 7.444, 13.151], [12.496, 11.497, 13.165], [11.379, 9.569, 6.073], [6.482, 6.681, 4.846], [4.473, 0.414, 11.854], [6.912, 13.265, 3.559], [12.999, 9.027, 2.277], [0.891, 5.153, 3.288], [8.5, 1.239, 0.537], [1.711, 6.126, 9.758], [8.729, 1.8, 11.413]], "S": [[8.365, 0.5, 8.0], [0.059, 1.312, 2.608], [9.777, 12.898, 1.256], [1.528, 11.761, 12.557], [10.544, 1.255, 4.782], [0.805, 4.06, 8.899], [4.796, 10.76, 13.062], [10.281, 11.103, 4.922], [9.221, 3.023, 1.738], [10.616, 6.393, 1.338], [9.564, 9.442, 0.942], [6.485, 5.428, 6.724], [6.376, 0.486, 1.171], [0.195, 10.216, 5.819], [5.344, 2.545, 12.19], [5.683, 3.744, 2.075], [6.777, 10.873, 2.918], [12.343, 3.344, 13.277], [7.358, 9.157, 10.983], [12.895, 9.119, 13.154], [10.685, 0.56, 10.755], [2.384, 12.931, 6.684], [10.241, 9.654, 8.051], [4.617, 0.73, 3.839], [7.645, 2.667, 4.975], [5.763, 11.725, 6.191], [9.322, 4.013, 11.607], [6.266, 5.54, 10.786], [12.079, 4.451, 3.548], [3.093, 0.836, 10.008], [12.357, 6.171, 11.425], [12.036, 12.906, 7.668], [1.324, 10.852, 9.319], [2.511, 4.126, 11.365], [6.474, 12.87, 10.815], [12.344, 11.351, 2.224], [4.451, 6.623, 3.909], [1.354, 6.59, 4.925], [3.833, 8.253, 10.774], [5.573, 7.454, 0.59], [0.176, 7.571, 8.104], [2.054, 1.725, 0.201], [2.435, 3.505, 3.336], [4.822, 2.119, 7.157], [3.414, 9.026, 6.862], [9.671, 6.493, 9.339], [0.432, 2.526, 6.018], [3.604, 5.727, 8.37], [10.617, 3.226, 7.923], [2.03, 9.596, 2.221], [11.127, 7.514, 5.22], [8.129, 6.023, 3.438], [0.984, 6.144, 1.267], [6.846, 8.748, 5.433]]}}, "structure_relaxed_by_dft": {"cubic_cell_side_angstrom": 13.32, "positions_angstrom": {"Ge": [[6.87, 1.849, 9.724], [5.593, 8.883, 12.131], [9.584, 11.572, 10.666], [6.628, 11.611, 0.663], [12.698, 4.03, 7.341], [12.744, 6.354, 6.271], [11.53, 9.935, 10.012], [10.674, 7.733, 11.105], [4.436, 4.368, 3.852], [3.257, 11.799, 8.834], [2.058, 9.354, 13.235], [6.78, 8.787, 8.562], [12.336, 5.607, 0.4], [2.806, 11.804, 2.874], [8.317, 4.687, 9.627], [5.215, 7.029, 9.383], [10.501, 1.028, 8.444], [7.666, 3.799, 3.097], [1.25, 2.395, 11.276], [8.783, 7.686, 7.414], [0.494, 12.601, 3.697], [4.311, 0.139, 5.96], [7.159, 5.932, 13.278], [4.372, 3.495, 10.253], [1.368, 9.295, 7.431], [11.865, 3.763, 11.138], [3.156, 13.015, 0.429], [8.945, 11.358, 13.101], [11.764, 12.736, 5.383], [4.542, 10.197, 4.073], [4.826, 10.219, 7.715], [5.758, 3.417, 5.742], [12.453, 2.329, 4.328], [7.619, 11.857, 9.023], [3.649, 3.473, 0.187], [9.26, 7.505, 13.128], [12.533, 11.379, 13.26], [11.341, 9.528, 6.051], [6.585, 6.611, 4.95], [3.861, 13.12, 10.986], [6.792, 13.201, 3.543], [13.113, 8.964, 2.411], [0.905, 5.145, 3.375], [8.484, 1.261, 0.579], [1.835, 6.276, 9.774], [8.702, 1.861, 11.466]], "S": [[8.326, 0.654, 7.959], [0.189, 1.307, 2.699], [9.785, 12.913, 1.252], [1.532, 11.65, 12.694], [10.564, 1.245, 4.782], [0.817, 4.221, 8.987], [4.811, 10.851, 12.906], [10.223, 11.098, 4.937], [9.237, 3.048, 1.727], [10.612, 6.522, 1.407], [9.551, 9.525, 0.903], [6.569, 5.261, 6.783], [6.34, 0.564, 1.154], [0.149, 10.148, 5.743], [5.342, 2.554, 12.175], [5.681, 3.758, 2.071], [6.58, 10.853, 2.78], [12.323, 3.433, 0.123], [7.391, 9.263, 10.828], [12.962, 9.024, 13.282], [10.642, 0.573, 10.748], [2.426, 12.754, 6.85], [10.202, 9.646, 8.012], [4.471, 0.732, 3.843], [7.643, 2.529, 4.932], [5.675, 11.601, 5.997], [9.368, 4.034, 11.673], [6.436, 5.68, 10.854], [12.09, 4.427, 3.611], [2.883, 1.537, 9.777], [12.452, 6.203, 11.538], [12.007, 12.908, 7.702], [1.431, 10.522, 9.267], [2.477, 4.483, 11.609], [6.288, 13.068, 10.633], [12.438, 11.318, 2.334], [4.542, 6.583, 4.005], [1.32, 6.524, 5.076], [3.928, 8.284, 10.782], [5.712, 7.628, 0.601], [0.045, 7.574, 8.109], [1.993, 1.687, 0.186], [2.438, 3.49, 3.391], [4.884, 1.96, 7.204], [3.361, 8.874, 6.525], [9.872, 6.483, 9.364], [0.466, 2.524, 6.114], [3.653, 5.837, 8.356], [10.634, 3.242, 7.956], [2.17, 9.542, 2.32], [11.031, 7.449, 5.242], [8.208, 5.92, 3.524], [0.991, 6.216, 1.401], [7.107, 8.633, 5.481]]}}, "run_times": ["melt and quench on a learned NEP in LAMMPS, and an anneal on PET-MAD-S 1.6, 6 runs (100 atoms): 1,341 to 1,372 s each on 4 vCPUs (AMD EPYC).", "r²SCAN+rVV10 relaxation in VASP, 6 runs (100 atoms): 230 to 1,018 s each on 16 vCPUs (AMD EPYC, Intel Xeon).", "r²SCAN response to a field in VASP, 4 runs (100 atoms): 980 to 1,982 s each on 16 vCPUs (AMD EPYC, Intel Xeon).", "r²SCAN+rVV10 force constants in VASP, 4 runs (100 atoms): 385 to 956 s each on 16 vCPUs (AMD EPYC, Intel Xeon).", "r²SCAN+rVV10 elastic constants in VASP, 6 runs (100 atoms): 593 to 969 s each on 16 vCPUs (AMD EPYC, Intel Xeon).", "HSE06 levels in VASP, 4 runs (100 atoms): 117 to 204 s each on 16 vCPUs (AMD EPYC, Intel Xeon).", "r²SCAN optical spectrum in VASP, 4 runs (100 atoms): 428 to 664 s each on 16 vCPUs (AMD EPYC, Intel Xeon)."]}